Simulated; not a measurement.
{"film": "amorphous Ga–Sn–Zn oxide (Ga:Sn:Zn = 1:2:4)", "defect": "an oxygen vacancy", "series": "Oxygen vacancies in amorphous Ga–Sn–Zn oxide (Ga:Sn:Zn = 1:2:4), from site to site", "method": "Plane-wave PAW DFT in our DFT code, at the one k-point (¼, ¼, ¼) and at the film's own fixed lattice. r²SCAN found the structures, with the middle of a smooth cutoff at 330 eV in the searches and then at 540 eV. HSE06, DD-PBE0 and HISS are single points at those structures, at 510 eV. DD-PBE0 has 1/ε∞ = 0.275 of exact exchange, by the film's calculated ε∞, and HISS is a double range-separated hybrid. An even number of electrons was relaxed without spin, and then tested for a lower magnetic state in r²SCAN, but in the hybrids only at saddles with a narrow gap. \"HSE06, relaxed\" is no single point, but has each structure converged again in HSE06. At each charge DFT relaxed starting structures about the site, and for a full shell that stayed there a learned potential proposed more. The lowest form at the site was taken, which needn't be the lowest in the cell. Where hops were searched, it then settled, step by step, into any lower minimum that it reaches with its electrons kept, either over less than 0.2 eV or, if that minimum is no hop away, by a way no higher than its lowest hop. Values are for the settled form unless they say otherwise. A vacancy lies at that O site of the perfect film which is left over when all O are matched to those by the least movement, so it can move while trapped electrons stay on some of the same metals. An ionised one often settles at another site, and its main level then includes that move. Annealing, which wasn't done, would let an ionised one find lower sites and the glass close up further about it, and so raise its levels. Where no other start held two electrons, some moved metals or an O by 1 to 3 Å to make room for them, and how fast such a form arises is unknown. A formation energy has the Fermi level at the conduction edge, counts O from ½O₂ and H from ½H₂ at rest, and has Kumagai and Oba's correction for a charge's images. A level (q/q′) is the Fermi level at which those charges tie. Levels are counted from the same method's conduction edge in the perfect cell, with its atoms at rest, so a negative one is in the gap and a positive one in the band. That edge is at Γ, from a 2×2×2 mesh. Electrons that spread over more than a quarter of the atoms are the band's, and give no value. Atoms' shares and charges, lengths and harmonic wavenumbers are r²SCAN's. A free energy adds the ideal gas and three modes for each atom that comes or goes, and no other change in the film's vibrations or edges. To see whether the glass itself had relaxed, each full shell's form was undone, with any missing O put back in the best of up to 25 holes. A form one hop away wasn't, and may include such a gain. It's the end of one of the lowest few hops, and others may end lower. A metal counts as bonded to O and to H within 2.35 and 2.2 Å for Ga, 2.6 and 2.35 Å for Sn and 2.5 and 2.25 Å for Zn. A bond to O is broken or made if it passes that by 0.15 Å on both sides. Coordinates are in Å from the O, the vacant site, the H or the middle of two H.", "film's_making": "The film is modelled by 6 cubic and periodic cells of 165 atoms, with no surface and no hydrogen of their own. They're fully oxidised (Ga at +3, Sn at +4, Zn at +2), so no cation dopes them, and they have no carriers. A learned potential cooled each from a melt, at 30 K/ps from 1,900 to 700 K, at no pressure. Its cations began mixed at random, and cells so small can't show whether they would separate. r²SCAN relaxed the cells to zero pressure, though a cube keeps a shear stress, mostly of 1 to 2 GPa, and aged them: it put a vacancy (neutral, and +2) or a proton at each O, or a hydride beside each metal atom, relaxed, undid that and relaxed again, and kept forms that were over 0.04 eV lower with no O–O or metal–metal bond. A wider search can still find lower ones. A sputtered or ALD film isn't made so, and its structure may differ.", "known_errors": "A random sample of defects was repeated, across some tens of amorphous oxides of In or Sn with various other cations. At the same structures, 34 r²SCAN levels differed in VASP by 0.03 eV, and 70 formation energies by 0.05 (root mean squares; 2 and 4% of the gap). From each method's conduction edge, 136 levels lay on average 0.53 eV higher in r²SCAN than in the RPA with G₀W₀'s edge, and 0.38 higher in HSE06 (20 and 14% of G₀W₀'s gap). DD-PBE0's and HISS's differed from the RPA's by 2 and 4% of it (root mean squares), though their gaps are 19 and 23% wider. None of those was a one-electron level, or that of a hydroxyl's own search. The following tests are of the same methods in amorphous In–Ga–Zn oxides, and not in this film. At 34 sites r²SCAN's search was repeated with twice the effort and another seed. Of their 60 forms, 49 kept their energy within 0.05 eV. Seven came out lower, by up to 0.4 eV (about 30% of r²SCAN's gap), and four higher, by up to 0.75. Forms in five compositions were relaxed again in cells eight times as large, in r²SCAN at the lower cutoff and with no new search. Some bare vacancies then gave their electrons to the band, and fell by 0.4 to 1.5 eV (30% of r²SCAN's gap or more), so the small cell can hold forms that a film wouldn't. They were all three neutral ones whose filled level lay within 0.3 eV of the conduction edge, three of 13 from there to 0.7, and seven of nine at +1 within 0.6, but none of 13 deeper forms. With electrons kept at the defect, 39 levels moved by 0.05 eV (root mean square; 4% of that gap), and 81 formation energies by 0.06, but 20 others, in which more than five atoms move over 0.5 Å, by 0.18 (15%). Where the ionised vacancy barely stays at its site, how far it settles depends on the search. ", "lab_check": "Nothing that this method gives for defects in this film has been checked against measurements. Against six measured amorphous oxides with Sn or Mg, HSE06's gaps were on average 31% too narrow, and HISS's and DD-PBE0's 12 and 15% off (root mean squares). What follows is of the same method in oxides of In, Ga and Zn alone. We found no measured thermodynamic level or formation energy of this defect in an amorphous film, so those and their trends with composition are unchecked. In crystalline ZnO, each method makes the vacancy deep, with no stable +1 charge, as is observed. Its filled level's depth there was 32% (1.0 eV) less than its absorption peak's energy in HSE06, which misses our bar of 0.8 eV, and 9 to 11% less in DD-PBE0 and HISS. With no bar set, 53 neutral vacancies' filled levels in amorphous InGaZnO₄ were compared with the mean optical depths of states in two sorts of transistor, which were put down to vacancies only by comparison with DFT. On average HSE06's were 17 and 31% too shallow, DD-PBE0's 36 and 13% too deep, and HISS's within 15%. HSE06's gap of amorphous InGaZnO₄ is 21% under measured ones, and DD-PBE0's and HISS's are 8 to 9% over.", "cell": {"atoms": "Ga10 Sn20 Zn40 O95", "side_Å": 12.68, "film's_density_g/cm³": 5.86}, "site": "cell 1, site 114 (GaSnZn2), an O that was chosen at random, apart from its cell's others", "that_O_in_the_perfect_film": {"its_metals_(and_how_many_O_each_has)": "Ga at 1.87 Å (4 O), Zn at 1.97 Å (4 O), Sn at 2.11 Å (6 O), Zn at 2.30 Å (5 O)", "Bader_charge_e": -1.31, "electron's_potential_energy_over_the_mean_at_O_eV": -0.28, "atoms_within_3.5_Å_xyz": "O 0.00 0.00 0.00; Ga 0.70 -0.86 1.50; Zn 0.99 -0.54 -1.61; Sn -1.88 0.85 0.44; Zn 1.21 1.95 -0.24; O -0.54 2.54 0.61; O -0.63 -1.98 1.99; O 0.91 0.56 2.70; O 2.31 0.90 -1.56; O -2.89 -0.88 0.20; O 2.31 -1.70 1.41; O -0.01 0.02 -3.21; O -2.37 1.61 -1.46; O -2.06 0.72 2.47; O 2.85 1.44 0.84; O 1.75 -2.33 -1.66"}, "cell's_gap_eV": {"r²SCAN": 1.18, "HSE06": 2.3, "DD-PBE0": 3.24, "HISS": 3.2, "HSE06, relaxed": 2.36}, "calculated_static_permittivity_in_the_correction": 13.1, "charges": [{"charge": "+2", "starting_structures": "30, of which 5 went to another place or bonding", "film's_change": {"furthest_move": "O by 1.24 Å", "move_over_0.5_Å": "3 O, 1 Zn and 1 Ga", "bonds_broken": "2 Zn–O", "bonds_made": "1 Ga–O and 2 Zn–O"}, "atoms_within_3.5_Å_xyz": "Zn 1.28 -0.68 -1.53; O 1.90 -1.22 0.35; Ga 1.06 -0.91 1.90; Sn -2.10 1.00 0.49; O -0.56 2.36 0.46; Zn 1.32 2.21 -0.36; O 0.83 0.90 2.30; O -0.44 -1.86 2.10; O 2.26 0.96 -1.58; O -2.87 -0.80 0.22; O 0.01 -0.09 -3.10; O -2.43 1.63 -1.49; O -2.16 0.80 2.50; O -1.24 -3.03 -0.97", "formation_energy_eV": {"r²SCAN": 4.4, "HSE06": 4.67, "DD-PBE0": 5.51, "HISS": 5.7, "HSE06, relaxed": 4.73}, "of_which_the_images'_correction_in_r²SCAN_eV": 0.4, "a_lower_form_one_hop_away": {"hop": "the vacancy moves", "barrier_in_r²SCAN_eV": 0.45, "formation_energy_eV": {"r²SCAN": 2.8, "HSE06": 2.99, "DD-PBE0": 3.82, "HISS": 3.92, "HSE06, relaxed": 3.07}}}, {"charge": "+1", "starting_structures": "7, of which 4 gave electrons to the conduction band", "trapped_electrons": {"of_the_highest_filled_level": "Ga with 3 O has 22% (and gains 0.45 e), Zn with 3 O has 15% (and gains 0.21 e)", "closest_of_those_metals": "Ga–Zn at 2.93 Å, against 3.14 in the perfect film"}, "film's_change": {"furthest_move": "Zn by 0.27 Å"}, "trapped_electrons'_Kohn–Sham_level_eV": {"r²SCAN": -0.91, "HSE06": -1.54, "DD-PBE0": -2.4, "HISS": -2.15, "HSE06, relaxed": -1.47}, "formation_energy_eV": {"r²SCAN": 4.69, "HSE06": 4.82, "DD-PBE0": 5.28, "HISS": 5.6, "HSE06, relaxed": 4.85}, "of_which_the_images'_correction_in_r²SCAN_eV": 0.11}, {"charge": "0", "starting_structures": "35, of which 2 gave electrons to the conduction band", "trapped_electrons": {"of_the_highest_filled_level": "Ga with 3 O has 17% (and gains 0.66 e), Zn with 3 O has 15% (and gains 0.35 e), Sn with 5 O has 6% (and gains 0.28 e)", "closest_of_those_metals": "Ga–Zn at 2.59 Å, against 3.14 in the perfect film"}, "film's_change": {"furthest_move": "Ga by 0.30 Å"}, "atoms_within_3.5_Å_xyz": "Ga 0.66 -0.78 1.21; Zn 0.90 -0.49 -1.35; Sn -1.90 0.83 0.45; O -0.47 2.44 0.55; Zn 1.36 2.17 -0.33; O 0.89 0.58 2.53; O -0.57 -1.94 1.93; O 2.29 0.89 -1.55; O -2.88 -0.90 0.20; O -0.01 -0.01 -3.10; O 2.30 -1.64 1.40; O -2.36 1.60 -1.47; O 1.72 -2.29 -1.66; O -2.09 0.72 2.49; O 2.92 1.55 0.81", "trapped_electrons'_Kohn–Sham_level_eV": {"r²SCAN": -0.93, "HSE06": -1.57, "DD-PBE0": -2.41, "HISS": -2.12, "HSE06, relaxed": -1.56}, "formation_energy_eV": {"r²SCAN": 4.13, "HSE06": 4.04, "DD-PBE0": 4.11, "HISS": 4.53, "HSE06, relaxed": 4.03}, "a_lower_form_one_hop_away": {"hop": "the vacancy moves", "barrier_in_r²SCAN_eV": 1.61, "formation_energy_eV": {"r²SCAN": 3.27, "HSE06": 3.12, "DD-PBE0": 3.19, "HISS": 3.56, "HSE06, relaxed": 3.12}}}], "level_(+2/0)_from_the_conduction_edge_eV": {"r²SCAN": -0.13, "HSE06": -0.31, "DD-PBE0": -0.7, "HISS": -0.58, "HSE06, relaxed": -0.35}, "that_level_with_the_lower_forms_one_hop_away_eV": {"r²SCAN": 0.24, "HSE06": 0.07, "DD-PBE0": -0.32, "HISS": -0.18, "HSE06, relaxed": 0.03}, "stable_charge_at_the_conduction_edge,_before_any_hop": {"r²SCAN": "0", "HSE06": "0", "DD-PBE0": "0", "HISS": "0", "HSE06, relaxed": "0"}, "those_methods_agree_on_it": true, "levels_with_every_charge_at_the_chosen_site_eV": {"(+2/+1)": {"r²SCAN": 0.28, "HSE06": 0.15, "DD-PBE0": -0.22, "HISS": -0.1, "HSE06, relaxed": 0.12}, "(+1/0)": {"r²SCAN": -0.55, "HSE06": -0.78, "DD-PBE0": -1.17, "HISS": -1.07, "HSE06, relaxed": -0.82}}, "correlation_energy_U_there,_the_second_electron's_level_less_the_first's_eV": {"r²SCAN": -0.84, "HSE06": -0.93, "DD-PBE0": -0.95, "HISS": -0.97, "HSE06, relaxed": -0.94}, "notes": ["In r²SCAN, HSE06 and relaxed HSE06, the other charge is the stable one after that hop."], "note_on_the_runs": "A run of rough relaxations has up to four, with the time of all and the steps of the longest.", "run_times": ["rough r²SCAN relaxations of a search, in our DFT code, 33 runs (164 to 165 atoms): 95 to 1,018 s each on 4 vCPUs (AMD EPYC, AMD EPYC 9755, Intel Xeon).", "relaxations with a learned potential, and not DFT, 2 runs (164 atoms): 11 s each on one shared H100.", "r²SCAN relaxation and single point, in our DFT code, 4 runs (164 to 165 atoms): 173 to 359 s each on 8 vCPUs (AMD EPYC, Intel Xeon).", "single points in HSE06, DD-PBE0, HISS, with the search for lower states, in our DFT code, 3 runs (164 atoms): 43 to 139 s each on one H100.", "HSE06 relaxation and single point, in our DFT code, 4 runs (164 to 165 atoms): 26 to 74 s each on one H100.", "the molecule O₂ in each method, in our DFT code (2 atoms): 256 s on 8 vCPUs (AMD EPYC).", "r²SCAN force constants by finite differences, in our DFT code (165 atoms): 228 s on 8 vCPUs (AMD EPYC).", "single points in HSE06, DD-PBE0, HISS, with the search for lower states, in our DFT code (165 atoms): 678 s on 16 vCPUs (AMD EPYC).", "single points in r²SCAN, HSE06, DD-PBE0, HISS, with the search for lower states, in our DFT code (165 atoms): 149 s on one H100.", "single points in HSE06, with the search for lower states, in our DFT code (165 atoms): 39 s on one H100."]}